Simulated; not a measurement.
{"formula": "Sn", "space_group": "Fd-3m", "property": "the optical frequencies, with the atoms that move in each", "method": {"name": "lattice dynamics at Γ, starting from the crystal as relaxed in HSE06", "program": "our DFT code", "run_in": "HSE06", "as_run": ["Our DFT code calculated the vibrations at Γ from displacements in HSE06, for the relaxed crystal. No second code here has checked a metal's vibrations in a hybrid."], "in_general": "The harmonic frequencies at the zone centre of the primitive cell are calculated in the ground state's own method and magnetic order, for a metal or an insulator. They leave out the longitudinal shift, anharmonicity and the rest of the zone, so they can't show that a crystal is stable. Against 15 or more crystals' measurements, r²SCAN's and HSE06's highest frequency was typically 2 or 3% off, more if soft. Our DFT code gives the force constants, or VASP the forces on displaced atoms, from which our own scripts take them. The scripts impose the crystal's symmetry and the acoustic sum rule, and find the modes."}, "notes": ["Our DFT code calculated the vibrations at Γ from displacements in HSE06, for the relaxed crystal. No second code here has checked a metal's vibrations in a hybrid."], "structure": {"origin_choice": 2, "cell": {"a": 6.556}, "sites": [["Sn", "8a", 0.125, 0.125, 0.125]], "relaxed_in": "HSE06", "starting_structure": "a measured one from the Crystallography Open Database"}, "values": {"lowest_optical_vibration_at_Γ_in_cm⁻¹": 194, "highest_vibration_at_Γ_without_the_longitudinal_shift_in_cm⁻¹": 194}, "notes_on_the_results": {"notes": ["Optical vibrations at Γ in cm⁻¹: 194 (×3).", "The root mean square of all the frequencies at Γ, with the three acoustic ones as zero, is 138 cm⁻¹."]}, "run_times": {"this_calculation": ["Our DFT code, HSE06 finite-difference Γ-point phonons with their ground state (2 atoms, 14×14×14 k-mesh): 2.0 min on 32 vCPUs (Intel Xeon)."]}}